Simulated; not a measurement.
{"formula": "Ti6GaGe", "space_group": "P-6m2", "property": "electric field gradients and quadrupole couplings", "method": {"name": "r²SCAN", "program": "dft", "known_error": "In our tests on 74 crystals, 83 quadrupole couplings of various elements lay typically 10% from the measured ones, and within 25% four times in five, though small ones can be far off."}, "notes": ["The gradients are for atoms at rest. Vzz is the tensor's principal value of largest size. A coupling is the size of eQVzz/h, for the isotope's tabulated quadrupole moment Q (Stone, IAEA, INDC(NDS)-0833, 2021). A site's number counts its element's sites in the structure's order."], "caution": "Some of these results are doubtful; see the notes after them.", "structure": {"cell": {"a": 5.676, "c": 4.597}, "sites": [["Ti", "3j", 0.4957, 0.5043, 0], ["Ti", "3k", 0.8368, 0.1632, 0.5], ["Ga", "1a", 0, 0, 0], ["Ge", "1d", "1/3", "2/3", 0.5]], "relaxed_in": "r²SCAN", "starting_structure": "a calculated one from the Alexandria database"}, "values": {"sites": {"Ti1": {"Vzz_1e21_V_per_m2": -3.26, "asymmetry": 0.05, "isotope": "49Ti", "quadrupole_coupling_size_MHz": 19.5, "highest_NQR_line_MHz": 4.17}, "Ti2": {"Vzz_1e21_V_per_m2": -3.79, "asymmetry": 0.47, "isotope": "49Ti", "quadrupole_coupling_size_MHz": 22.7, "highest_NQR_line_MHz": 4.74}, "Ga": {"Vzz_1e21_V_per_m2": -1.57, "asymmetry": 0.0, "Vzz_axis": "along c", "isotope": "69Ga", "quadrupole_coupling_size_MHz": 6.49, "highest_NQR_line_MHz": 3.25}, "Ge": {"Vzz_1e21_V_per_m2": -1.94, "asymmetry": 0.0, "isotope": "73Ge", "quadrupole_coupling_size_MHz": 9.18, "highest_NQR_line_MHz": 1.53}}}, "ground_state": {"method": "r²SCAN", "program": "dft", "energy_above_hull_meV_per_atom": 28, "magnetic_order": "none"}, "notes_on_the_results": {"notes": ["By Löwdin's projections, Ga's p orbital along the axis of Vzz holds 1.01 electrons, and the two across it 0.96 each on average. These counts move charge from anions to cations, so they compare only between sites with like neighbours, and to about 0.03 electron. In our tests an imbalance of under 0.2 electron followed the gradient poorly.", "At Ti1, Ti2 and Ge, a coarser mesh of k-points may change the gradient by up to a quarter, or by 0.04 × 10²¹ V/m² where it is small."]}, "run_times": {"this_property": ["r²SCAN single point with electric field gradients (8 atoms, 4,050 k-points): 20 s on 16 vCPUs (AMD EPYC).", "r²SCAN single point with electric field gradients (8 atoms, 1,694 k-points): 38 s on 4 vCPUs (AMD EPYC).", "r²SCAN single point (8 atoms, 891 k-points): 27 s on 4 vCPUs (AMD EPYC).", "Together these used 9.7 vCPU-minutes."]}}